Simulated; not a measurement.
{"step": "Ni(dmap)2* → Ni(CH3N(CH3)CH2C(CH3)O)(dmap)* + H*", "covered_by": "N(CH3)2*, 4 in the cell, or 2.6 a nm²", "abbreviations": {"dmap": "1-dimethylamino-2-propoxide, C5H12NO"}, "face": "NiSi(111)", "about": "Part of a network of reactions for the thermal atomic layer deposition of NiSi on itself. The slab was cut from the crystal at rev-vdW-DF2's lattice (a = 5.156, b = 3.364, c = 5.600 Å), and is 8.2 Å thick, with its lowest 57% of atoms held and Ni and Si outermost. In rev-vdW-DF2 it had the lowest surface energy, by only 1 to 3%, of 39 endings of 9 low-index faces that aren't polar, each in its smallest cell, at chemical potentials midway between those of the film's equilibria with its two neighbouring solids. In rev-vdW-DF2's tests of this slab with Cl, CO and an adatom, a finer k-mesh than the energies' moved an energy of adsorption by up to 0.01 eV (0.8%), a wider cell (where the site was the same) by 0.009 eV (0.7%), and more held layers by 0.03 eV (2.3%), where the percentages are of those energies' mean size.", "method": "Plane-wave PAW DFT in our DFT code. rev-vdW-DF2 made the structures and vibrations, from starts that learned potentials proposed, and r²SCAN+rVV10, optB88-vdW and RPBE are single points on those structures. optB88-vdW is close kin to rev-vdW-DF2, so their agreement shows little. RPBE has no dispersion, so it binds large fragments too weakly, to the slab and to each other. A star marks what is adsorbed. Energies are electronic, with no zero-point energy unless they say so. PET-MAD ran with D3 dispersion. The slab is Ni56Si64, with its lowest 68 atoms held, in a cell of 1.54 nm² by 27.5 Å, with a dipole correction. Its k-mesh is 2×2 shifted for structures and 3×3 shifted for energies, which are extrapolated from a Gaussian smearing of 0.2 eV. Each energy had a search for lower electronic states. rev-vdW-DF2's also tested for a magnet, and the other methods have spin only where it found one. In a bond or a structure the slab's atoms are marked (s) and the layer's (l), and z is from the slab's highest atom under the layer alone. Atoms count as bonded within 1.22 times the sum of their covalent radii plus 0.1 Å, and hollows of different stacking aren't told apart. Wavenumbers are with the slab held still, so by the reduced mass the stretch of a bond to one of its atoms is too low, by up to about half where that atom is much the lighter. The layer is held still too, so the stretch of a heavy atom's bond to one of its light atoms can be several times too low. The layer's copies are spectators, and whatever the equation names is added to them. Every structure has that same count, which stay whole on the slab but are arranged anew, and its energy is taken against the layer alone, as its own search arranged it, which needn't be the lowest way. What is added can squeeze the spectators into the rest of a small cell, which can cost more than on a wide face at this coverage. Only a metal atom that is added, bare or in a complex, may bond to spectators, and not if one of its ligands is their like. Any other bond to one counts as another species, and so as another step. Whether such a layer would form, or last at a process's temperature, isn't tested here. Each reactant and product is at its lowest found, in a cell of its own with the whole layer. But Ni(dmap)2* was sought by landing the free molecule, so a lower form may lie behind a barrier. A path may pass through such a form, and the values still count from the given one.", "the_layer_alone_in_rev-vdW-DF2": {"copies_by_their_bonds": {"N to 1 Si": 4}}, "search": "The learned potential PET-MAD began 18 scans and 40 guesses with the bonds half made, tried tops in 80 further arrangements of the spectators, and refined the lowest. A further search put DFT's top on the clean face among the spectators. Another search began from a low pose of Ni(dmap)2* that DFT had relaxed. DFT tried only the lowest few paths, and a lower one may exist. Moves between sites, of the spectators too, are taken to be faster than the step.", "known_errors": ["Against 15 barriers of small molecules on Ru, Rh, Ir and NiAl, derived from measurements (three are those of functionals that match molecular beams, one of them RPBE), the mean absolute error was 0.41 eV (46% of the mean size) in rev-vdW-DF2, 0.50 (55%) in r²SCAN+rVV10, 0.35 (39%) in optB88-vdW and 0.16 (18%) in RPBE. On average rev-vdW-DF2 put the 7 from the gas 0.56 eV (77%) too low, the 5 splittings on the surface 0.29 eV (31%) too low and the 3 recombinations 0.28 eV (22%) too high. In rev-vdW-DF2, 29 differences between them of over 0.2 eV (0.87 on average) were 58% off, and 86% had the right sign. So rev-vdW-DF2 missed our pass mark (0.2 eV and 25%, with differences under 50% off and 85% right in sign). RPBE met it. Trends between faces are barely tested. No measured case had a halogen, a precursor or a large ligand, or was on Mo or a silicide.", "In all 26 whole reactions that were checked against tabulated enthalpies (of metal halides, carbonyls and RuO₄), all four methods put the way from the gaseous precursor to the film too far uphill, by a mean 1.6 to 1.9 eV a molecule (47% to 57% of the mean size). Their spread doesn't show this error, and how it's shared among the steps is unknown.", "That check is of clean faces. Among spectators only two values were checked, water's binding among O on Ru and CO's barrier to burning among O on Rh (with 0.44 of a layer, against the measured 0.5), and the mean absolute error was 0.18 eV (20% of the mean size) in rev-vdW-DF2, 0.33 (37%) in r²SCAN+rVV10, 0.18 (21%) in optB88-vdW and 0.27 (30%) in RPBE. These are too few for a pass.", "A lower arrangement may exist. A fragment that is no step's reactant has seldom had such a start.", "Of 161 random states and tops on covered faces, a search twice as long from another seed found one lower by over 0.1 eV for 29 (18%), by 1.12 eV at most, and only a higher one for 25. It found one for 1 of the 2 that had none.", "In 14 random cases with no spin in the narrower cells, VASP's r²SCAN+rVV10 gave the saddles' heights over their two ends within 0.008 eV of this program's on average (1.0% of their mean size), and 0.04 eV at worst."], "outcome": "The top is a saddle that was converged on DFT's forces, with a negative curvature along its mode. DFT relaxations from its two sides gave the structures before and after it. Those could stop at 0.05 eV/Å, so either may be a shelf and no true minimum.", "top_above_the_reactants_eV": {"covered": {"r²SCAN+rVV10": 2.05, "optB88-vdW": 2.18, "RPBE": 2.47}, "clean": {"rev-vdW-DF2": 1.87, "r²SCAN+rVV10": 1.96, "optB88-vdW": 1.97, "RPBE": 2.04}}, "top_above_the_free_molecule_eV": {"covered": {"r²SCAN+rVV10": -0.8, "optB88-vdW": -0.75, "RPBE": 2.94, "signs": "differ, but only by RPBE's"}, "clean": {"rev-vdW-DF2": -2.84, "r²SCAN+rVV10": -3.11, "optB88-vdW": -2.9, "RPBE": -0.68}}, "rise_of_the_top_from_the_clean_face_eV": {"r²SCAN+rVV10": 2.32, "optB88-vdW": 2.15, "RPBE": 3.62, "signs": "agree"}, "rates": {"about": "By transition-state theory, at kT/h over the highest in free energy of the top and the two sides, with no tunnelling, diffusion or count of equivalent paths. Where two fragments meet, a constant is per site, and is to be multiplied by both coverages. The adsorbate's atoms vibrate harmonically on a rigid slab, with imaginary modes and those under 50 cm⁻¹ raised to that, which understates the entropy of what is loosely bound. They leave out the layer's own vibrations and the entropy of its arrangements. The products apart have no energy here, so no rise to them is counted.", "°C": [200, 300, 400], "forward": {"rev-vdW-DF2_zero_point_change_to_the_top_eV": -0.2, "rev-vdW-DF2_prefactor_over_the_top_at_300_°C_per_s": "8.2e+12", "log10_rate_constant_per_s": {"rev-vdW-DF2": [-8.1, -4.3, -1.7], "r²SCAN+rVV10": [-6.8, -3.3, -0.8], "optB88-vdW": [-8.3, -4.5, -1.8], "RPBE": [-11.3, -7.0, -4.0], "range": [4.5, 3.7, 3.2], "range_without_RPBE": [1.5, 1.2, 1.0]}}, "from_the_gas": {"about": "Of an ideal gas that is trapped at every collision, and then either leaves or takes this step, on 15 sites a nm². It assumes a free way to where the path begins, which may be a ready hole in the layer, so the real chance may be orders of magnitude lower.", "collisions_per_site_and_s_at_10_Pa": [5000.0, 4500.0, 4200.0], "log10_chance_per_collision_if_the_way_in_is_free": {"rev-vdW-DF2": [-0.1, -0.5, -1.0], "r²SCAN+rVV10": [0.0, 0.0, 0.0], "optB88-vdW": [0.0, 0.0, 0.0], "RPBE": [-35.2, -29.9, -26.1], "range": [35.2, 29.9, 26.1], "range_without_RPBE": [0.1, 0.5, 1.0]}}}, "in_rev-vdW-DF2": {"apart": {"Ni(dmap)2*": "Ni to 1 Ni and 3 Si; O to 1 Si (×2)"}, "along_the_path": {"before": {"eV_against_the_top_on_the_structures_mesh": -2.06, "parting_C25–H26_Å": 1.11, "bonded": "Ni to 2 Ni and 3 Si; O to 1 Si (×2)"}, "top": {"eV_against_the_top_on_the_structures_mesh": 0.0, "parting_C25–H26_Å": 2.98, "bonded": "Ni to 2 Ni and 3 Si; O to 1 Si (×2); H to 1 Ni"}, "after": {"eV_against_the_top_on_the_structures_mesh": -0.16, "parting_C25–H26_Å": 4.09, "bonded": "Ni to 2 Ni and 3 Si; O to 1 Si (×2); H to 1 Ni and 1 Si"}}, "at_the_top": {"bonds_to_the_slab_Å": {"Ni1–Si(s)": [2.13, 2.26, 2.52], "Ni1–Ni(s)": [2.68, 2.69], "O8–Si(s)": [1.72], "H26–Ni(s)": [1.49], "O27–Si(s)": [1.7]}, "own_bonds_Å": {"C2–C6": 1.52, "Ni1–O8": 2.19, "C6–O8": 1.45, "C6–C9": 1.53, "C9–N12": 1.45, "N12–C13": 1.45, "N12–C17": 1.45, "C21–C25": 1.5, "C25–O27": 1.36, "C25–C28": 1.5, "Ni1–N31": 2.09, "C28–N31": 1.52, "N31–C32": 1.48, "N31–C36": 1.49}, "bader_charge_e": -1.82, "bader_charges_e": {"Ni1": -0.08, "C2": 0.01, "C6": 0.46, "O8": -1.32, "C9": 0.35, "N12": -0.94, "C13": 0.34, "C17": 0.32, "C21": 0.03, "C25": 0.52, "O27": -1.36, "C28": 0.26, "N31": -0.9, "C32": 0.3, "C36": 0.28}, "work_function_eV": {"the_layer_alone": 3.89, "with_it": 3.27}, "moment_of_the_cell_μB": 0.81, "wavenumbers_cm-1": "243i 54 64 89 92 95 103 118 125 130 149 152 160 175 182 190 207 219 234 246 264 271 275 285 288 315 323 330 361 364 393 398 404 410 417 458 468 469 516 583 583 784 831 843 851 877 886 920 940 974 987 1005 1030 1034 1043 1078 1078 1088 1107 1109 1138 1139 1191 1194 1203 1206 1255 1271 1289 1289 1323 1327 1346 1348 1363 1379 1386 1390 1402 1407 1416 1423 1425 1426 1427 1430 1432 1434 1440 1443 1446 1453 1455 1917 2748 2775 2798 2803 2845 2877 2885 2887 2941 2950 2958 2962 2965 2990 2997 3006 3009 3010 3025 3041 3047 3066 3075", "to_the_nearest_spectators_Å": ["H3–H(l) 1.97", "H29–H(l) 2.20", "H4–H(l) 2.34"], "structure_Å": "Ni1 0.00 0.00 0.95; C2 2.18 2.15 2.97; H3 2.82 2.81 3.56; H4 1.84 2.70 2.07; H5 1.30 1.91 3.59; C6 2.91 0.88 2.57; H7 3.82 1.14 2.00; O8 2.07 0.11 1.68; C9 3.28 0.07 3.81; H10 3.83 0.77 4.50; H11 2.36 -0.21 4.33; N12 4.05 -1.14 3.58; C13 4.04 -1.99 4.76; H14 3.00 -2.26 5.02; H15 4.50 -1.48 5.64; H16 4.60 -2.91 4.56; C17 5.42 -0.86 3.17; H18 5.99 -0.34 3.97; H19 5.43 -0.25 2.26; H20 5.93 -1.81 2.93; C21 -2.98 -2.93 3.78; H22 -2.88 -4.01 3.63; H23 -2.26 -2.60 4.53; H24 -4.00 -2.75 4.19; C25 -2.84 -2.20 2.48; H26 -1.48 -4.11 0.64; O27 -3.68 -2.69 1.53; C28 -2.64 -0.71 2.50; H29 -3.20 -0.33 3.38; H30 -3.11 -0.27 1.60; N31 -1.26 -0.09 2.61; C32 -0.51 -0.72 3.71; H33 -1.08 -0.65 4.66; H34 -0.32 -1.78 3.47; H35 0.45 -0.21 3.83; C36 -1.49 1.34 2.95; H37 -0.54 1.88 2.98; H38 -2.12 1.80 2.18; H39 -1.98 1.42 3.94; Ni(s) 0.65 0.24 -1.64; Si(s) -0.46 1.80 -0.34; Si(s) -1.03 -1.19 -0.49; Ni(s) 1.03 -2.07 -0.43; Si(s) 2.32 -0.10 -0.01; Ni(s) -1.29 -3.51 -0.71; Si(s) -3.51 -3.14 -0.10; H(l) 4.33 4.08 3.63; H(l) -4.12 1.67 3.28; H(l) 0.56 4.37 3.09"}}, "notes": ["In RPBE the reactant lies above the free molecule at this structure, so barriers and rates from that state mean little there."], "doubts": ["The barrier to getting through the layer from the gas has no estimate here, and may be what limits this step."], "notes_on_the_results": {"doubts": ["In rev-vdW-DF2 1 of 6 starts of Ni(dmap)2* on the clean face didn't stay as they were. The lowest of those became Ni(dmap)* + dmap*, 0.53 eV above the given state, which may be short-lived."]}, "run_times": ["a search for a fragment's layers with the learned potential PET-MAD (228 atoms): 10,190 s on 16 vCPUs (Intel Xeon).", "anneals by molecular dynamics, and relaxations with a learned potential, and not DFT (156 atoms): 132 s on one shared H100.", "relaxations with a learned potential, and not DFT (156 atoms): 4 s on one shared H100.", "rev-vdW-DF2 relaxation of a slab in our DFT code, 5 runs (156 atoms): 321 to 933 s each on 16 vCPUs (AMD EPYC, Intel Xeon).", "rev-vdW-DF2 single point on a slab in our DFT code, with a search for lower electronic states, 3 runs (156 atoms): 68 to 807 s each on 16 vCPUs (AMD EPYC, Intel Xeon).", "a search for a fragment's poses with the learned potential PET-MAD (159 atoms): 4,550 s on 16 vCPUs (Intel Xeon).", "a search for a step's saddles with the learned potential PET-MAD, 5 runs (159 to 195 atoms): 1,781 to 4,275 s each on 16 vCPUs (AMD EPYC, Intel Xeon).", "a search for a fragment's poses among spectators with the learned potential PET-MAD (195 atoms): 3,868 s on 16 vCPUs (Intel Xeon).", "rev-vdW-DF2 search for a saddle and its ends in our DFT code, with the learned potential PET-MAD choosing the steps, 3 runs (195 atoms): 3,290 to 4,981 s each on 16 vCPUs (AMD EPYC, Intel Xeon).", "r²SCAN+rVV10 single point on a slab in our DFT code, with a search for lower electronic states (156 atoms): 366 s on 16 vCPUs (Intel Xeon).", "optB88-vdW single point on a slab in our DFT code, with a search for lower electronic states (156 atoms): 122 s on 16 vCPUs (Intel Xeon).", "RPBE single point on a slab in our DFT code, with a search for lower electronic states (156 atoms): 94 s on 16 vCPUs (Intel Xeon).", "rev-vdW-DF2 single point on a slab in our DFT code, with a search for lower electronic states (195 atoms): 1,314 s on 32 vCPUs (Intel Xeon).", "r²SCAN+rVV10 single point on a slab in our DFT code, with a search for lower electronic states (195 atoms): 670 s on 32 vCPUs (Intel Xeon).", "optB88-vdW single point on a slab in our DFT code, with a search for lower electronic states (195 atoms): 429 s on 32 vCPUs (Intel Xeon).", "RPBE single point on a slab in our DFT code, with a search for lower electronic states (195 atoms): 267 s on 32 vCPUs (AMD EPYC).", "rev-vdW-DF2 force constants of an adsorbate by finite differences in our DFT code, 7 runs (195 atoms): 1,765 to 4,244 s each on 16 vCPUs (AMD EPYC, Intel Xeon)."]}